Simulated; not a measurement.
{"series": "C on P in BP", "what_changes": "the dopant's concentration, and with it the shape of its ordered array", "about": "These values are gathered from the members' own records, and the series may have further members that aren't given here. A pair of members is compared in the methods that have both. The methods disagree on it if two put it in opposite orders, each by more than any stated margin, and it's otherwise too close to tell if one is within that margin. Signs are counted likewise. A percentage is null where the mean size is within the margin. Agreement between methods doesn't show that they're right.", "quantities": [{"quantity": "free electrons for each dopant, with holes negative", "methods_and_checks": ["Plane-wave PAW calculations in VASP 6.6.1 (our patched build) of ordered supercells with the undoped lattice, on r²SCAN's structures (with rVV10 in a layered host), with no spin–orbit coupling. Our own script unfolds their bands onto the host's."], "members": [{"member": "1.56% of the P sites (6.7×10²⁰ cm⁻³)", "HSE06": -1.0, "r²SCAN": -1.0, "TASK": -1.0, "LAK": -1.0}, {"member": "3.12% of the P sites (1.3×10²¹ cm⁻³)", "HSE06": -1.0, "r²SCAN": -1.0, "TASK": -1.0, "LAK": -1.0}, {"member": "6.25% of the P sites (2.7×10²¹ cm⁻³)", "HSE06": -1.0, "r²SCAN": -1.0, "TASK": -1.0, "LAK": -1.0}], "agreement": {"margin": 0.15, "all methods": {"on_each_member's_sign": {"agree": 3, "disagree": 0}, "on_each_pair's_order": {"agree": 0, "disagree": 0, "too_close_to_tell": 3}}, "r²SCAN against HSE06": {"on_each_member's_sign": {"agree": 3, "disagree": 0}, "on_each_pair's_order": {"agree": 0, "disagree": 0, "too_close_to_tell": 3}, "mean_difference": 0.0, "mean_absolute_difference_as_percent_of_the_mean_size": 0.0, "mean_absolute_difference_in_changes_between_members_as_percent_of_their_mean_size": null}, "TASK against HSE06": {"on_each_member's_sign": {"agree": 3, "disagree": 0}, "on_each_pair's_order": {"agree": 0, "disagree": 0, "too_close_to_tell": 3}, "mean_difference": 0.0, "mean_absolute_difference_as_percent_of_the_mean_size": 0.0, "mean_absolute_difference_in_changes_between_members_as_percent_of_their_mean_size": null}, "LAK against HSE06": {"on_each_member's_sign": {"agree": 3, "disagree": 0}, "on_each_pair's_order": {"agree": 0, "disagree": 0, "too_close_to_tell": 3}, "mean_difference": 0.0, "mean_absolute_difference_as_percent_of_the_mean_size": 0.0, "mean_absolute_difference_in_changes_between_members_as_percent_of_their_mean_size": null}}}, {"quantity": "the change in the gap between the host's band edges, at the undoped lattice, in eV", "methods_and_checks": ["Plane-wave PAW calculations in VASP 6.6.1 (our patched build) of ordered supercells with the undoped lattice, on r²SCAN's structures (with rVV10 in a layered host), with no spin–orbit coupling. Our own script unfolds their bands onto the host's. None of these functionals has the carriers' dynamical screening, which narrows a real doped crystal's gap, and only the hybrid has part of their exchange. The gap's narrowing by carriers missed our check: for Si in β-Ga₂O₃ and Zn in GaAs, HSE06 gave only about 12% of that inferred from measurements, and the meta-GGAs about 5%. For 11 isovalent dopants in tetrahedral hosts and In₂O₃, HSE06's change of gap, with the lattice free, always had the measured sign, and a median error of 0.02 eV, or 18% (15 to 34% in the meta-GGAs). It missed our check on the differences between one host's dopants. The array's shape matters. For 147 dopants in two shapes of cell, scaled to one concentration, r²SCAN's change of gap differed by a median of 0.012 eV (28% of it), and for one in ten by over 0.04 eV, or more than its own size. The edges are the host's own, at Γ and at 0.82 of the way from Γ to X, and each is the mean of any states that the dopant splits, at one k-point of the cell. Its own states, a split-off one or another valley may lie further into the gap."], "members": [{"member": "1.56% of the P sites (6.7×10²⁰ cm⁻³)", "HSE06": -0.041, "r²SCAN": -0.016, "TASK": -0.014, "LAK": -0.018}, {"member": "3.12% of the P sites (1.3×10²¹ cm⁻³)", "HSE06": -0.046, "r²SCAN": -0.008, "TASK": -0.005, "LAK": -0.01}, {"member": "6.25% of the P sites (2.7×10²¹ cm⁻³)", "HSE06": -0.075, "r²SCAN": 0.008, "TASK": 0.015, "LAK": 0.008}], "agreement": {"margin": 0.01, "all methods": {"on_each_member's_sign": {"agree": 1, "disagree": 1, "too_close_to_tell": 1}, "on_each_pair's_order": {"agree": 0, "disagree": 2, "too_close_to_tell": 1}}, "r²SCAN against HSE06": {"on_each_member's_sign": {"agree": 1, "disagree": 0, "too_close_to_tell": 2}, "on_each_pair's_order": {"agree": 0, "disagree": 2, "too_close_to_tell": 1}, "mean_difference": 0.0487, "mean_absolute_difference_as_percent_of_the_mean_size": 90.1, "mean_absolute_difference_in_changes_between_members_as_percent_of_their_mean_size": 170.6}, "TASK against HSE06": {"on_each_member's_sign": {"agree": 1, "disagree": 1, "too_close_to_tell": 1}, "on_each_pair's_order": {"agree": 0, "disagree": 2, "too_close_to_tell": 1}, "mean_difference": 0.0527, "mean_absolute_difference_as_percent_of_the_mean_size": 97.5, "mean_absolute_difference_in_changes_between_members_as_percent_of_their_mean_size": 185.3}, "LAK against HSE06": {"on_each_member's_sign": {"agree": 1, "disagree": 0, "too_close_to_tell": 2}, "on_each_pair's_order": {"agree": 0, "disagree": 2, "too_close_to_tell": 1}, "mean_difference": 0.0473, "mean_absolute_difference_as_percent_of_the_mean_size": 87.7, "mean_absolute_difference_in_changes_between_members_as_percent_of_their_mean_size": 176.5}}}, {"quantity": "the change in the gap once the lattice is free, in eV", "methods_and_checks": ["Plane-wave PAW calculations in VASP 6.6.1 (our patched build) of ordered supercells with the undoped lattice, on r²SCAN's structures (with rVV10 in a layered host), with no spin–orbit coupling. Our own script unfolds their bands onto the host's. None of these functionals has the carriers' dynamical screening, which narrows a real doped crystal's gap, and only the hybrid has part of their exchange. The gap's narrowing by carriers missed our check: for Si in β-Ga₂O₃ and Zn in GaAs, HSE06 gave only about 12% of that inferred from measurements, and the meta-GGAs about 5%. For 11 isovalent dopants in tetrahedral hosts and In₂O₃, HSE06's change of gap, with the lattice free, always had the measured sign, and a median error of 0.02 eV, or 18% (15 to 34% in the meta-GGAs). It missed our check on the differences between one host's dopants. The array's shape matters. For 147 dopants in two shapes of cell, scaled to one concentration, r²SCAN's change of gap differed by a median of 0.012 eV (28% of it), and for one in ten by over 0.04 eV, or more than its own size. The edges are the host's own, at Γ and at 0.82 of the way from Γ to X, and each is the mean of any states that the dopant splits, at one k-point of the cell. Its own states, a split-off one or another valley may lie further into the gap. To that is added the undoped host's change of gap, in r²SCAN, under the strain that would free the doped cell."], "members": [{"member": "1.56% of the P sites (6.7×10²⁰ cm⁻³)", "HSE06": -0.052, "r²SCAN": -0.026, "TASK": -0.024, "LAK": -0.028}, {"member": "3.12% of the P sites (1.3×10²¹ cm⁻³)", "HSE06": -0.067, "r²SCAN": -0.029, "TASK": -0.025, "LAK": -0.03}, {"member": "6.25% of the P sites (2.7×10²¹ cm⁻³)", "HSE06": -0.116, "r²SCAN": -0.033, "TASK": -0.026, "LAK": -0.033}], "agreement": {"margin": 0.01, "all methods": {"on_each_member's_sign": {"agree": 3, "disagree": 0}, "on_each_pair's_order": {"agree": 0, "disagree": 0, "too_close_to_tell": 3}}, "r²SCAN against HSE06": {"on_each_member's_sign": {"agree": 3, "disagree": 0}, "on_each_pair's_order": {"agree": 0, "disagree": 0, "too_close_to_tell": 3}, "mean_difference": 0.049, "mean_absolute_difference_as_percent_of_the_mean_size": 62.6, "mean_absolute_difference_in_changes_between_members_as_percent_of_their_mean_size": 89.1}, "TASK against HSE06": {"on_each_member's_sign": {"agree": 3, "disagree": 0}, "on_each_pair's_order": {"agree": 0, "disagree": 0, "too_close_to_tell": 3}, "mean_difference": 0.0533, "mean_absolute_difference_as_percent_of_the_mean_size": 68.1, "mean_absolute_difference_in_changes_between_members_as_percent_of_their_mean_size": 96.9}, "LAK against HSE06": {"on_each_member's_sign": {"agree": 3, "disagree": 0}, "on_each_pair's_order": {"agree": 0, "disagree": 0, "too_close_to_tell": 3}, "mean_difference": 0.048, "mean_absolute_difference_as_percent_of_the_mean_size": 61.3, "mean_absolute_difference_in_changes_between_members_as_percent_of_their_mean_size": 92.2}}}, {"quantity": "the Fermi level's depth into the valence band, in eV", "methods_and_checks": ["Plane-wave PAW calculations in VASP 6.6.1 (our patched build) of ordered supercells with the undoped lattice, on r²SCAN's structures (with rVV10 in a layered host), with no spin–orbit coupling. Our own script unfolds their bands onto the host's. The rise of the absorption edge, or of the Fermi level over the valence edge, missed our check: for 10 donors in oxides and GaN, HSE06's was always above the measured one, by a median of 0.24 eV, or 82%, and the meta-GGAs' by 0.23 to 0.29 eV. It had the right order in 39 of the 41 pairs of one lab's samples that differ by over 0.05 eV. Between two shapes of cell, for 120 donors and acceptors in r²SCAN, the dopant's effect on the Fermi level differed by a median of 0.006 eV (2% of its depth), and for one in ten by over 0.04 eV (9%). Its effect on the mass differed by under 4% of the mass for nine in ten."], "members": [{"member": "1.56% of the P sites (6.7×10²⁰ cm⁻³)", "HSE06": 0.231, "r²SCAN": 0.226, "TASK": 0.257, "LAK": 0.228}, {"member": "3.12% of the P sites (1.3×10²¹ cm⁻³)", "HSE06": 0.359, "r²SCAN": 0.351, "TASK": 0.398, "LAK": 0.353}, {"member": "6.25% of the P sites (2.7×10²¹ cm⁻³)", "HSE06": 0.575, "r²SCAN": 0.549, "TASK": 0.62, "LAK": 0.552}], "agreement": {"margin": 0.03, "all methods": {"on_each_member's_sign": {"agree": 3, "disagree": 0}, "on_each_pair's_order": {"agree": 3, "disagree": 0}}, "r²SCAN against HSE06": {"on_each_member's_sign": {"agree": 3, "disagree": 0}, "on_each_pair's_order": {"agree": 3, "disagree": 0}, "mean_difference": -0.013, "mean_absolute_difference_as_percent_of_the_mean_size": 3.3, "mean_absolute_difference_in_changes_between_members_as_percent_of_their_mean_size": 6.1}, "TASK against HSE06": {"on_each_member's_sign": {"agree": 3, "disagree": 0}, "on_each_pair's_order": {"agree": 3, "disagree": 0}, "mean_difference": 0.0367, "mean_absolute_difference_as_percent_of_the_mean_size": 9.4, "mean_absolute_difference_in_changes_between_members_as_percent_of_their_mean_size": 5.5}, "LAK against HSE06": {"on_each_member's_sign": {"agree": 3, "disagree": 0}, "on_each_pair's_order": {"agree": 3, "disagree": 0}, "mean_difference": -0.0107, "mean_absolute_difference_as_percent_of_the_mean_size": 2.7, "mean_absolute_difference_in_changes_between_members_as_percent_of_their_mean_size": 5.8}}}, {"quantity": "the holes' optical mass, in free electron masses", "methods_and_checks": ["Plane-wave PAW calculations in VASP 6.6.1 (our patched build) of ordered supercells with the undoped lattice, on r²SCAN's structures (with rVV10 in a layered host), with no spin–orbit coupling. Our own script unfolds their bands onto the host's. The masses missed our check against measured plasma energies: for 10 pairs of host and dopant, HSE06's median error was 32%, and the meta-GGAs' 19 to 34%. In HSE06, Mo in In₂O₃ got no mass, and counts as a miss. P in Ge was within 1%, Sn in In₂O₃ about 10% too light, C in GaAs 45% too heavy, and Nb in SrTiO₃ 65% too light. Two labs' masses for Al in ZnO themselves differ by a factor of 1.8. Between two shapes of cell, for 120 donors and acceptors in r²SCAN, the dopant's effect on the Fermi level differed by a median of 0.006 eV (2% of its depth), and for one in ten by over 0.04 eV (9%). Its effect on the mass differed by under 4% of the mass for nine in ten."], "members": [{"member": "1.56% of the P sites (6.7×10²⁰ cm⁻³)", "HSE06": 0.392, "r²SCAN": 0.392, "TASK": 0.35, "LAK": 0.396}, {"member": "3.12% of the P sites (1.3×10²¹ cm⁻³)", "HSE06": 0.41, "r²SCAN": 0.415, "TASK": 0.372, "LAK": 0.419}, {"member": "6.25% of the P sites (2.7×10²¹ cm⁻³)", "HSE06": 0.432, "r²SCAN": 0.445, "TASK": 0.401, "LAK": 0.449}], "agreement": {"margin": 0.03, "all methods": {"on_each_member's_sign": {"agree": 3, "disagree": 0}, "on_each_pair's_order": {"agree": 1, "disagree": 0, "too_close_to_tell": 2}}, "r²SCAN against HSE06": {"on_each_member's_sign": {"agree": 3, "disagree": 0}, "on_each_pair's_order": {"agree": 1, "disagree": 0, "too_close_to_tell": 2}, "mean_difference": 0.006, "mean_absolute_difference_as_percent_of_the_mean_size": 1.5, "mean_absolute_difference_in_changes_between_members_as_percent_of_their_mean_size": null}, "TASK against HSE06": {"on_each_member's_sign": {"agree": 3, "disagree": 0}, "on_each_pair's_order": {"agree": 1, "disagree": 0, "too_close_to_tell": 2}, "mean_difference": -0.037, "mean_absolute_difference_as_percent_of_the_mean_size": 9.0, "mean_absolute_difference_in_changes_between_members_as_percent_of_their_mean_size": null}, "LAK against HSE06": {"on_each_member's_sign": {"agree": 3, "disagree": 0}, "on_each_pair's_order": {"agree": 1, "disagree": 0, "too_close_to_tell": 2}, "mean_difference": 0.01, "mean_absolute_difference_as_percent_of_the_mean_size": 2.4, "mean_absolute_difference_in_changes_between_members_as_percent_of_their_mean_size": null}}}, {"quantity": "the holes' optical mass over that of the undoped host's rigid bands with as many, less one, in %", "methods_and_checks": ["Plane-wave PAW calculations in VASP 6.6.1 (our patched build) of ordered supercells with the undoped lattice, on r²SCAN's structures (with rVV10 in a layered host), with no spin–orbit coupling. Our own script unfolds their bands onto the host's. Between two shapes of cell, for 120 donors and acceptors in r²SCAN, the dopant's effect on the Fermi level differed by a median of 0.006 eV (2% of its depth), and for one in ten by over 0.04 eV (9%). Its effect on the mass differed by under 4% of the mass for nine in ten."], "members": [{"member": "1.56% of the P sites (6.7×10²⁰ cm⁻³)", "HSE06": 0.0, "r²SCAN": 1.0, "TASK": 1.0, "LAK": 1.0}, {"member": "3.12% of the P sites (1.3×10²¹ cm⁻³)", "HSE06": 0.0, "r²SCAN": 1.0, "TASK": 1.0, "LAK": 1.0}, {"member": "6.25% of the P sites (2.7×10²¹ cm⁻³)", "HSE06": -1.0, "r²SCAN": 1.0, "TASK": 0.0, "LAK": 1.0}], "agreement": {"margin": 8.0, "all methods": {"on_each_member's_sign": {"agree": 0, "disagree": 0, "too_close_to_tell": 3}, "on_each_pair's_order": {"agree": 0, "disagree": 0, "too_close_to_tell": 3}}, "r²SCAN against HSE06": {"on_each_member's_sign": {"agree": 0, "disagree": 0, "too_close_to_tell": 3}, "on_each_pair's_order": {"agree": 0, "disagree": 0, "too_close_to_tell": 3}, "mean_difference": 1.33, "mean_absolute_difference_as_percent_of_the_mean_size": null, "mean_absolute_difference_in_changes_between_members_as_percent_of_their_mean_size": null}, "TASK against HSE06": {"on_each_member's_sign": {"agree": 0, "disagree": 0, "too_close_to_tell": 3}, "on_each_pair's_order": {"agree": 0, "disagree": 0, "too_close_to_tell": 3}, "mean_difference": 1.0, "mean_absolute_difference_as_percent_of_the_mean_size": null, "mean_absolute_difference_in_changes_between_members_as_percent_of_their_mean_size": null}, "LAK against HSE06": {"on_each_member's_sign": {"agree": 0, "disagree": 0, "too_close_to_tell": 3}, "on_each_pair's_order": {"agree": 0, "disagree": 0, "too_close_to_tell": 3}, "mean_difference": 1.33, "mean_absolute_difference_as_percent_of_the_mean_size": null, "mean_absolute_difference_in_changes_between_members_as_percent_of_their_mean_size": null}}}, {"quantity": "the lattice's mean linear strain over the dopants' density, in Å³", "methods_and_checks": ["r²SCAN in VASP 6.6.1 (our patched build): the stress of an ordered supercell, relaxed at the undoped lattice, over the host's stiffness. Against measured lattices, for 17 dopants in Si, Ge, diamond, GaAs, GaSb and two oxides, the median error in the strain over the dopants' density was 0.25 Å³, or 9%, with every sign right, which passed our check. In those oxides, Nb's in SrTiO₃ was 1% too large, and Sn's in In₂O₃ 37% too small. It has no layered host."], "members": [{"member": "1.56% of the P sites (6.7×10²⁰ cm⁻³)", "r²SCAN": -3.74}, {"member": "3.12% of the P sites (1.3×10²¹ cm⁻³)", "r²SCAN": -3.74}, {"member": "6.25% of the P sites (2.7×10²¹ cm⁻³)", "r²SCAN": -3.72}]}]}